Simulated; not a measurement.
{"formula": "ScFeZn11", "space_group": "C2/m", "property": "altermagnetism and spin splitting", "method": {"name": "r²SCAN", "program": "dft", "known_error": "Its classing of a given order agreed with a second analysis for all 137 antiferromagnets in our tests, so it is as sure as the calculated order and structure."}, "notes": ["The remaining notes are on the crystal's structure and ground state.", "r²SCAN puts the magnetic metals Cr, Fe and Co too low in energy beside many of their compounds, so one that has been made can seem unstable, most of all where that element is among its competing phases.", "r²SCAN can give a metal moments that are too large, or that the real one lacks, and can choose the wrong order."], "values": {"is_altermagnet": false, "largest_spin_moment_within_a_sphere_μB": 2.63}, "structure": {"cell": {"a": 5.033, "b": 12.287, "c": 6.618, "beta": 112.31}, "sites": [["Sc", "2a", 0, 0, 0], ["Fe", "2c", 0, 0, 0.5], ["Zn", "2d", 0, 0.5, 0.5], ["Zn", "4e", 0.25, 0.25, 0], ["Zn", "8j", 0.1143, 0.3933, 0.2159], ["Zn", "8j", 0.1651, 0.1727, 0.3522]], "relaxed_in": "r²SCAN", "starting_structure": "a calculated one from the Alexandria database"}, "ground_state": {"method": "r²SCAN", "program": "dft", "energy_above_hull_meV_per_atom": 33, "magnetic_order": "antiferromagnetic"}, "notes_on_the_results": {"notes": ["In the calculated order, spins are parallel out to 6.62 Å, and opposed in all of the Fe–Fe pairs at 6.64 Å and in all at 8.67 Å. The real crystal's pattern can be another.", "It isn't an altermagnet, since a translation takes one spin's atoms to the other's, which makes the two spins' bands the same at every k-point. None of the orders that were searched is one."]}}